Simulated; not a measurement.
{"formula": "YZrB4", "space_group": "Immm", "property": "electric field gradients and quadrupole couplings", "method": {"name": "r²SCAN", "program": "dft", "known_error": "In our tests on 74 crystals, 83 quadrupole couplings of various elements lay typically 10% from the measured ones, and within 25% four times in five, though small ones can be far off."}, "notes": ["The gradients are for atoms at rest. Vzz is the tensor's principal value of largest size. A coupling is the size of eQVzz/h, for the isotope's tabulated quadrupole moment Q (Stone, IAEA, INDC(NDS)-0833, 2021)."], "caution": "Some of these results are doubtful; see the notes after them.", "values": {"sites": {"Y": {"Vzz_1e21_V_per_m2": -2.18, "asymmetry": 0.39}, "Zr": {"Vzz_1e21_V_per_m2": 3.74, "asymmetry": 0.88, "isotope": "91Zr", "quadrupole_coupling_size_MHz": 15.9, "highest_NQR_line_MHz": 4.29}, "B": {"Vzz_1e21_V_per_m2": 0.3, "asymmetry": 0.16, "Vzz_axis": "at 74° to its shortest bond (to B)", "isotope": "11B", "quadrupole_coupling_size_MHz": 0.29, "highest_NQR_line_MHz": 0.146}}}, "structure": {"cell": {"a": 3.226, "b": 5.599, "c": 7.408}, "sites": [["Y", "2a", 0, 0, 0], ["Zr", "2c", 0.5, 0.5, 0], ["B", "8l", 0, 0.3337, 0.2487]], "relaxed_in": "r²SCAN", "starting_structure": "a calculated one from the Alexandria database"}, "ground_state": {"method": "r²SCAN", "program": "dft", "energy_above_hull_meV_per_atom": 32, "magnetic_order": "none"}, "notes_on_the_results": {"notes": ["By Löwdin's projections, B's p orbital along the axis of Vzz holds 0.89 electrons, and the two across it 0.85 each on average. These counts move charge from anions to cations, so they compare only between sites with like neighbours, and to about 0.03 electron. In our tests an imbalance of under 0.2 electron followed the gradient poorly.", "At Y and Zr, a coarser mesh of k-points may change the gradient by up to a quarter, or by 0.04 × 10²¹ V/m² where it is small.", "Where the asymmetry is near 1, Vzz's sign and axis say little.", "The remaining notes are on the crystal's structure and ground state.", "The crystal lies 32 meV per atom above another structure of this formula, one from OQMD in space group P6/mmm."]}, "run_times": {"this_property": ["r²SCAN single point with electric field gradients (6 atoms, 5,625 k-points): 14 s on 16 vCPUs (Intel Xeon).", "r²SCAN single point with electric field gradients (6 atoms, 2,880 k-points): 28 s on 4 vCPUs (Intel Xeon).", "r²SCAN single point (6 atoms, 1,215 k-points): 18 s on 4 vCPUs (Intel Xeon).", "Together these used 6.8 vCPU-minutes."]}}